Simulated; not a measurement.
{"series": "Ru(Me-amd)2(CO)2* → Ru(Me-amd)(CO)2* + Me-amd* (Me-amd is N,N'-dimethylacetamidinate, C4H9N2) on RuAl(100)", "what_changes": "the layer that covers the face", "about": "These values are gathered from the members' own records, and the series may have further members that aren't given here. A pair of members is compared in the methods that have both. The methods disagree on it if two put it in opposite orders, each by more than any stated margin, and it's otherwise too close to tell if one is within that margin. Signs are counted likewise. A percentage is null where the mean size is within the margin. Agreement between methods doesn't show that they're right.", "quantities": [{"quantity": "the top above the free molecule, in eV", "methods_and_checks": ["Plane-wave PAW DFT. rev-vdW-DF2 made the structures and vibrations, from starts that learned potentials proposed, and r²SCAN+rVV10, optB88-vdW and RPBE are single points on those structures. optB88-vdW is close kin to rev-vdW-DF2, so their agreement shows little. RPBE has no dispersion, so it binds large fragments too weakly, to the slab and to each other. A star marks what is adsorbed. Energies are electronic, with no zero-point energy unless they say so. PET-MAD ran with D3 dispersion. A covered cell keeps its whole layer, and no barrier to getting through that is counted. Against 15 barriers of small molecules on Ru, Rh, Ir and NiAl, derived from measurements (three are those of functionals that match molecular beams, one of them RPBE), the mean absolute error was 0.41 eV (46% of the mean size) in rev-vdW-DF2, 0.50 (55%) in r²SCAN+rVV10, 0.35 (39%) in optB88-vdW and 0.16 (18%) in RPBE. On average rev-vdW-DF2 put the 7 from the gas 0.56 eV (77%) too low, the 5 splittings on the surface 0.29 eV (31%) too low and the 3 recombinations 0.28 eV (22%) too high. In rev-vdW-DF2, 29 differences between them of over 0.2 eV (0.87 on average) were 58% off, and 86% had the right sign. So rev-vdW-DF2 missed our pass mark (0.2 eV and 25%, with differences under 50% off and 85% right in sign). RPBE met it. Trends between faces are barely tested. No measured case had a halogen, a precursor or a large ligand, or was on Mo or a silicide. That check is of clean faces. Among spectators only two values were checked, water's binding among O on Ru and CO's barrier to burning among O on Rh (with 0.44 of a layer, against the measured 0.5), and the mean absolute error was 0.18 eV (20% of the mean size) in rev-vdW-DF2, 0.33 (37%) in r²SCAN+rVV10, 0.18 (21%) in optB88-vdW and 0.27 (30%) in RPBE. These are too few for a pass."], "members": [{"member": "none", "note": "The saddle's mode hardly changes the reacting Ru–N distance, so it's mainly another motion, such as a turn, a slide or an approach to the slab.", "rev-vdW-DF2": -1.19, "r²SCAN+rVV10": -1.24, "optB88-vdW": -1.45, "RPBE": 0.72}, {"member": "CH3CH(CH2)CH3*, 3 in the cell, or 1.9 a nm² (CH3CH(CH2)CH3 is isobutyl, C4H9)", "note": "Its own record lists doubts.", "r²SCAN+rVV10": -1.71, "optB88-vdW": -2.01, "RPBE": 1.15}, {"member": "Me-amd*, 3 in the cell, or 1.9 a nm² (Me-amd is N,N'-dimethylacetamidinate, C4H9N2)", "note": "The reactants are still whole on both sides of this saddle, so it only changes how they're bound. Its own record lists doubts.", "r²SCAN+rVV10": -1.32, "optB88-vdW": -1.73, "RPBE": 1.85}, {"member": "CH3*, 4 in the cell, or 2.5 a nm²", "note": "Its own record lists doubts.", "rev-vdW-DF2": -2.58, "r²SCAN+rVV10": -2.72, "optB88-vdW": -2.97, "RPBE": -0.22}, {"member": "C2H5*, 7 in the cell, or 4.3 a nm²", "note": "On the lowest proposed path DFT couldn't converge this step's saddle, so the barrier is only an estimate, which may be too high or too low. Its own record lists doubts.", "r²SCAN+rVV10": 0.65, "optB88-vdW": 0.46, "RPBE": 4.31}, {"member": "H*, 22 in the cell, or 13.6 a nm²", "note": "The reactants are still whole on both sides of this saddle, so it only changes how they're bound. Its own record lists doubts.", "r²SCAN+rVV10": -2.55, "optB88-vdW": -2.63, "RPBE": 0.07}, {"member": "Al*, 24 in the cell, or 14.9 a nm²", "note": "The reactants are still whole on both sides of this saddle, so it only changes how they're bound. Its own record lists doubts.", "rev-vdW-DF2": -1.57, "r²SCAN+rVV10": -1.95, "optB88-vdW": -1.92, "RPBE": 1.66}, {"member": "Ru*, 36 in the cell, or 22.3 a nm²", "note": "On the lowest proposed path DFT found no saddle, and its start relaxed straight to the products. Its own record lists doubts. ", "rev-vdW-DF2": -6.67, "r²SCAN+rVV10": -6.74, "optB88-vdW": -6.59, "RPBE": -3.12}]}]}